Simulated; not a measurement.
{"formula": "C17H16ClN2O2P", "space_group": "P-1", "property": "refractive index and optical absorption", "method": {"name": "r²SCAN+rVV10 by independent particles, moved to HSE06's gap, without excitons, local fields, phonons or spin–orbit coupling", "program": "dft", "known_error": "In our tests on three crystals of molecules or rare-gas atoms the refractive index was 6 to 9% too high, partly because their relaxed cells are denser than the measured ones."}, "notes": ["Local fields, which are strong in a molecule or a molecular ion, would lower the index most along its bonds, and can halve the birefringence, though they hardly changed a carbonate's.", "The onsets rest on HSE06's gap, which is too narrow in such crystals, and leave out excitons, which lower a real edge and so take back much of that error, or reverse it. In our two tests, that gap lay 0.3 and 0.4 eV above the measured edge of absorption.", "Coordinates of k are in the reciprocal axes of the conventional cell.", "The remaining notes are on the crystal's structure and ground state.", "In a crystal of molecules, the gap in r²SCAN+rVV10 was typically 35 to 45% narrower than by G₀W₀ in our tests."], "structure": {"cell": {"a": 6.846, "b": 8.45, "c": 14.235, "alpha": 83.11, "beta": 81.22, "gamma": 77.93}, "sites": [["C", "2i", 0.0138, 0.2682, 0.0146], ["C", "2i", 0.0516, 0.0894, 0.1592], ["C", "2i", 0.1271, 0.1966, 0.0871], ["C", "2i", 0.1384, 0.9454, 0.8432], ["C", "2i", 0.1568, 0.6735, 0.242], ["C", "2i", 0.1737, 0.7689, 0.9879], ["C", "2i", 0.2245, 0.5138, 0.2199], ["C", "2i", 0.2491, 0.8768, 0.9169], ["C", "2i", 0.2872, 0.7841, 0.225], ["C", "2i", 0.3057, 0.6784, 0.5559], ["C", "2i", 0.3639, 0.1703, 0.4851], ["C", "2i", 0.3754, 0.7406, 0.6257], ["C", "2i", 0.4243, 0.4623, 0.1819], ["C", "2i", 0.4013, 0.694, 0.4615], ["C", "2i", 0.4367, 0.2304, 0.5589], ["C", "2i", 0.444, 0.4294, 0.8343], ["C", "2i", 0.4874, 0.7314, 0.1863], ["H", "2i", 0.0018, 0.7126, 0.2733], ["H", "2i", 0.0715, 0.3531, 0.9595], ["H", "2i", 0.1232, 0.4284, 0.2327], ["H", "2i", 0.1267, 0.0807, 0.5645], ["H", "2i", 0.1577, 0.0596, 0.4421], ["H", "2i", 0.2013, 0.0252, 0.7865], ["H", "2i", 0.2612, 0.7135, 0.0448], ["H", "2i", 0.2739, 0.2246, 0.0887], ["H", "2i", 0.3061, 0.7377, 0.6992], ["H", "2i", 0.288, 0.4715, 0.8631], ["H", "2i", 0.3629, 0.2152, 0.6314], ["H", "2i", 0.3455, 0.6477, 0.4052], ["H", "2i", 0.3954, 0.9065, 0.9178], ["H", "2i", 0.4168, 0.1398, 0.3377], ["H", "2i", 0.4114, 0.1829, 0.8273], ["H", "2i", 0.477, 0.337, 0.1663], ["P", "2i", 0.1958, 0.9925, 0.2539], ["O", "2i", 0.0548, 0.99, 0.3464], ["O", "2i", 0.3762, 0.0715, 0.2497], ["N", "2i", 0.2087, 0.0955, 0.4988], ["N", "2i", 0.4628, 0.1883, 0.3954], ["Cl", "2i", 0.1032, 0.5824, 0.5847]], "relaxed_in": "r²SCAN+rVV10", "starting_structure": "a measured one from the Crystallography Open Database"}, "values": {"refractive_index_at_long_wavelengths": 1.77, "electronic_permittivity": 3.14, "refractive_index_at_589_nm": 1.82, "refractive_index_at_589_nm_by_polarisation": {"at 38° from b": 1.71, "at 10° from c": 1.76, "at 30° from a": 1.98}, "birefringence_at_long_wavelengths": 0.241, "birefringence_at_589_nm": 0.267, "abbe_number": 21, "onset_of_direct_absorption_at_1_per_μm_eV": 3.79, "onset_above_band_gap_eV": 0.13, "onset_of_direct_absorption_at_10_per_μm_eV": 4.06, "direct_absorption_at_589_nm_per_μm": 0, "efficiency_of_an_ideal_solar_cell_0.5_μm_thick_by_direct_absorption_percent": 0.3}, "ground_state": {"method": "r²SCAN+rVV10", "program": "dft", "energy_above_hull_meV_per_atom": 205, "magnetic_order": "none"}, "notes_on_the_results": {"notes": ["Every transition is moved up by 0.83 eV, which makes the least direct gap 3.79 eV, as in HSE06. The band gap in HSE06 is 3.66 eV, and without phonons nothing is absorbed between the two.", "The transition across r²SCAN+rVV10's least direct gap, at the zone-boundary point k = (0.5, 0.5, 0), is weak: its Kane energy 2|p|²/m is 0.41 eV, as a mean over polarisations. The first transition at that point whose mean Kane energy is 1 eV or more lies 1.45 eV higher.", "Some polarisation reaches 1 per μm at 3.79 eV, and each has done so by 4.39 eV. But they don't all reach it at once until 4.60 eV.", "Up to 11 eV, the mean ε₂, smoothed by 0.1 eV, has peaks of 0.88 at 4.1 eV, 3.5 at 5.2 eV, 5.1 at 6.3 eV and 1.0 at 8.2 eV."]}, "run_times": {"this_property": ["HSE06 single point with band energies (78 atoms, 12 k-points, bands at 6 k-points): 48 s on 32 vCPUs (Intel Xeon).", "r²SCAN+rVV10 single point with independent-particle optics (78 atoms, 24 k-points, 12-point k-mesh for the optics, 308 bands, k·p interpolation between the k-points): 37 s on 16 vCPUs (AMD EPYC).", "r²SCAN+rVV10 single point with independent-particle optics (78 atoms, 24 k-points, 1 k-point for the optics, 110 empty bands): 33 s on 16 vCPUs (AMD EPYC).", "Together these used 44 vCPU-minutes."]}}